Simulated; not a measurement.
{"formula": "InAlSb2", "space_group": "I-42d", "property": "self-trapping of a carrier as a small polaron", "of": {"carrier": "electron"}, "method": {"name": "r²SCAN+rVV10 supercell at one k-point, searched from several distortions in PBEsol, with the carrier's self-interaction avoided by taking its energy from an orbital of the distorted, neutral cell and its forces from a run with a twentieth of it", "program": "VASP 6.6.1, with our DFT code for the permittivities", "known_error": "In 34 cases in oxides and halides, of which only three were free holes, it agreed with measurement on whether a carrier traps itself."}, "notes": ["A starting distortion around a single atom was calculated for In, and for no other element.", "The values leave out spin–orbit coupling.", "The remaining notes are on the crystal's structure and ground state.", "Without spin–orbit coupling, a narrow gap in r²SCAN+rVV10 of a compound of Sb, Te, Hg or Tl can be too wide as well as too narrow.", "With spin–orbit coupling a gap in r²SCAN+rVV10 is usually too narrow, so it needn't be nearer the real one than the gap without."], "structure": {"cell": {"a": 6.335, "c": 12.634}, "sites": [["In", "4a", 0, 0, 0], ["Al", "4b", 0, 0, 0.5], ["Sb", "8d", 0.271, 0.25, 0.125]], "relaxed_in": "r²SCAN+rVV10", "starting_structure": "a calculated one from the Alexandria database"}, "values": {"trapping_energy_eV": 0.0}, "ground_state": {"method": "r²SCAN+rVV10", "program": "our DFT code", "energy_above_hull_meV_per_atom": 0, "magnetic_order": "none"}, "notes_on_the_results": {"notes": ["The supercell has 48 atoms, and its images lie 11.8 Å apart. In that cell, at one mean-value k-point, away from Γ, VASP relaxed one starting distortion with PBEsol, in which it never bound the electron, and then that one with r²SCAN+rVV10. In r²SCAN+rVV10, at that k-point, the undistorted cell's lowest empty orbital is 45% on In, 43% on Sb and 12% on Al, counting only what lies within spheres about the atoms, which would miss much of it if it is s-like.", "No self-trapped electron was found. From the likeliest starting structure it spread too far to count as localised in both functionals, even when the forces that it exerts on the atoms were artificially increased. So the trapping energy is given as 0. A large polaron, wider than the cell, isn't ruled out."]}, "run_times": {"this_property": ["Our DFT code, r²SCAN single point, 2 runs (8 atoms): 6 s (36 k-points) and 11 s (147 k-points) on 4 vCPUs (AMD EPYC).", "Our DFT code, r²SCAN single point with band energies, 2 runs (8 atoms, 36 k-points): 6 s (bands at 7 k-points) and 11 s (bands at 39 k-points) on 4 vCPUs (AMD EPYC).", "Our DFT code, r²SCAN DFPT Γ-point phonons, permittivity and Born charges with their ground state (8 atoms, 5×5×5 k-mesh, further k-points of its own for the field's response): 41 s on 16 vCPUs (AMD EPYC)."]}}